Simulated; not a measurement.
{"formula": "Cu3AsSeS3", "space_group": "Cm", "property": "relaxed structure and formation energy", "method": {"name": "r²SCAN", "program": "dft", "known_error": "On compounds other than oxides and halides in our tests, it missed measured formation enthalpies by 0.06 eV per atom and volumes by 1.6% on average. Its competing phases and elements may have used any of our builds. Put on one zero, their energies agreed within 0.13 meV per atom in nine of ten, but about one magnetic run in fifty ended in another state."}, "notes": ["A learned potential took the relaxation's first steps, and DFT finished it. No distortion of lower symmetry was looked for, except any that an order of spins or orbitals brings, so the crystal may be unstable against one.", "The hull is built from a list of measured and predicted phases of these elements, in the same method. Most of those were relaxed by a learned potential and then loosely by DFT, which in a few left the potential's cell as it was.", "In our tests the cohesive energies of 22 transition metals missed by 0.4 eV per atom on average, and a compound carries its elements' errors in proportion.", "The states at the Fermi level are averaged over about 0.1 eV.", "A label such as Cu1 counts that element's sites, in the structure's order.", "Our list of phases has no other structure of this formula, so none was compared.", "r²SCAN puts Cu's and Ag's filled d levels too high, so such a compound's gap is typically 0.6 to 1.1 eV too narrow, and can close."], "structure": {"cell": {"a": 7.575, "b": 7.509, "c": 6.509, "beta": 125.25}, "sites": [["Cu", "2a", 0, 0, 0], ["Cu", "4b", 0.0046, 0.2646, 0.5262], ["As", "2a", 0.4894, 0, 0.0105], ["Se", "2a", 0.8767, 0, 0.2711], ["S", "2a", 0.3696, 0, 0.26], ["S", "4b", 0.3698, 0.2468, 0.7586]], "relaxed_in": "r²SCAN", "before_relaxation": {"source": "a calculated one from the Open Quantum Materials Database", "space_group": "Cm", "cell": {"a": 7.619, "b": 7.583, "c": 6.555, "beta": 125.37}, "sites": [["Cu", "2a", 0, 0, 0], ["Cu", "4b", 0.0001, 0.2622, 0.5225], ["As", "2a", 0.483, 0, 0.0054], ["Se", "2a", 0.8746, 0, 0.2679], ["S", "2a", 0.3672, 0, 0.2629], ["S", "4b", 0.3661, 0.2505, 0.7544]]}}, "values": {"formation_energy_eV_per_atom": -0.257, "energy_above_hull_meV_per_atom": 33, "cohesive_energy_eV_per_atom": 3.5, "band_gap_eV": 0.0, "states_at_fermi_level_per_eV_per_atom": 0.09, "unenhanced_sommerfeld_coefficient_mJ_per_K2_per_mol_of_atoms": 0.2, "density_g_per_cm3": 4.84, "volume_Å3_per_atom": 18.9, "magnetic_order": "none", "dimensions_of_bonding": 3, "is_polar": true, "nearest_neighbours_Å": {"Cu–S": 2.26, "As–S": 2.27, "As–Se": 2.4}, "neighbours": {"Cu1": "3 S (1 at 2.29 and 2 at 2.30 Å) and 1 Se at 2.43 Å [CuS₃Se tetrahedron]", "Cu2": "3 S at 2.26 Å and 1 Se at 2.41 Å [CuS₃Se tetrahedron, angles 105 to 114°]", "As": "3 S (1 at 2.27 and 2 at 2.29 Å) and 1 Se at 2.40 Å [AsS₃Se tetrahedron]", "Se": "1 As at 2.40 Å and 3 Cu (2 at 2.41 and 1 at 2.43 Å)", "S1": "3 Cu (2 at 2.26 and 1 at 2.29 Å) and 1 As at 2.27 Å", "S2": "3 Cu (2 at 2.26 and 1 at 2.30 Å) and 1 As at 2.29 Å"}, "shortest_distances_of_other_pairs_Å": {"Cu–Cu": 3.54}, "lowest_mixture_of_other_formulas": [{"formula": "Cu9As4S12", "space_group": "R3", "share_of_atoms": 0.781, "formation_energy_eV_per_atom": -0.323, "structure_is_by_analogy": true}, {"formula": "CuSe", "space_group": "P-3m1", "share_of_atoms": 0.188, "formation_energy_eV_per_atom": -0.203, "structure_is_from": "our own calculations"}, {"formula": "Se", "share_of_atoms": 0.031}], "energy_above_that_mixture_meV_per_atom": 33}, "notes_on_the_results": {"notes": ["Through its 1 Se and 3 S, each Cu shares corners with 8 Cu (Cu–S/Se–Cu 103 to 114°) and 4 As. Through its 1 Se and 3 S, As shares corners with 12 Cu.", "The formation energy is relative to fcc Cu, black As (not its usual form), trigonal Se and orthorhombic S₈.", "No lower state came from starting with parallel spins.", "It has no gap, as the valence and conduction bands overlap, by at least 0.25 eV."]}, "run_times": {"relaxation_and_ground_state": ["The learned potential PET-MAD, first guess at the structure, which DFT may not use (8 atoms): 10 s on 4 vCPUs (AMD EPYC).", "r²SCAN single point, 4 runs (8 atoms): from 16 s (60 k-points, spin-polarised) to 27 s (200 k-points, spin-polarised, light settings) on 4 vCPUs (AMD EPYC), summing to 85 s.", "r²SCAN single point (8 atoms, 600 k-points): 15 s on 16 vCPUs (AMD EPYC).", "r²SCAN relaxation (8 atoms, 245 k-points, 5 steps): 16 s on 16 vCPUs (AMD EPYC).", "r²SCAN single point with band energies, 2 runs (8 atoms, 288 k-points): 31 s (bands at 408 k-points) and 47 s (bands at 1,393 k-points) on 16 vCPUs (AMD EPYC).", "r²SCAN single point with band energies, 2 runs (8 atoms, 288 k-points): 28 s (bands at 11 k-points) and 32 s (bands at 32 k-points) on 4 vCPUs (AMD EPYC).", "Together these used 39 vCPU-minutes."]}}